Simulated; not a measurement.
{"formula": "Cs3HgBr6", "space_group": "Cmc2_1", "property": "orbital make-up of the electronic states", "method": {"name": "r²SCAN+rVV10, with Löwdin's projections of the states", "program": "our DFT code", "known_error": "In our tests on 61 crystals, our DFT code and VASP agreed within 0.05 eV on a centre and 1 point on a share nine times in ten, but another choice of orbitals often changes a share by 10 to 60% of itself, and typically moves a centre by 0.1 eV, or by 0.3 for an early metal's d and 0.7 for a metal's p."}, "notes": ["Our DFT code projects the states on free atoms' orbitals, made orthogonal by Löwdin's method, and our own script averages over energy, so counts and shares are approximate.", "A shell's centre is the mean energy of the middle 80% of its filled states, over all its element's atoms, and its marks are the means around their 10% and 90% points. Its count includes its share of the bonds, so a formally empty shell has one too.", "Energies are from the Fermi level, and states are counted down to −17 eV. A shell may have gaps between its marks, so its centre is a mean and needn't be a level. Weight in a distant band can pull a mark far out, and the centre too.", "Densities of states are of both spins, and are converged to about 5%, except beside narrow peaks and in dips. Those at the Fermi level are averaged over about 0.1 eV, so beside a steep edge they take in its tail.", "The empty d shell of Cs isn't projected on, though those of Ca, Sr and Ba are. So the other atoms' figures take in part of that weight, and can read up to about a fifth higher than they would beside one of those three.", "The rest of the states lies in shells that aren't named, such as most elements' outer s, or in no orbital, as between the atoms. Most metals' empty p shells aren't projected on, so their neighbours' counts and shares take in part of that weight.", "These states are calculated without spin–orbit coupling, which would split Br 4p, Cs 5p and Hg 5d."], "caution": "The crystal's structure or ground state is in some doubt; see the notes after the results.", "structure": {"cell": {"a": 14.984, "b": 18.851, "c": 5.79}, "sites": [["Cs", "4a", 0, 0.1086, 0.5], ["Cs", "8b", 0.1578, 0.3836, 0.0033], ["Hg", "4a", 0, 0.2937, 0.5081], ["Br", "4a", 0, 0.238, 0.0014], ["Br", "4a", 0, 0.4367, 0.5043], ["Br", "8b", 0.1675, 0.2641, 0.5015], ["Br", "8b", 0.1735, -0.0002, 0.2525]], "relaxed_in": "r²SCAN+rVV10", "starting_structure": "a calculated one from the Alexandria database"}, "values": {"filled_shells": {"Cs 5p": {"electrons_per_atom": 6.0, "centre_eV": -8.01, "lower_mark_eV": -8.2, "upper_mark_eV": -7.8}, "Hg 5d": {"electrons_per_atom": 10.0, "centre_eV": -6.77, "lower_mark_eV": -7.2, "upper_mark_eV": -5.7}, "Br 4p": {"electrons_per_atom": 5.6, "centre_eV": -2.3, "lower_mark_eV": -4.1, "upper_mark_eV": -1.4}}, "states_at_the_fermi_level_per_eV_per_atom": 0.044, "mean_states_per_eV_per_atom_in_ranges_from_the_fermi_level": {"−1.5 to 0 eV": 0.3, "−0.3 to 0 eV": 0.043, "0 to 0.3 eV": 0.049, "0 to 1.5 eV": 0.067}, "shares_at_the_fermi_level_percent": {"Br 4p": 97, "the rest": 3}, "states_at_the_fermi_level_per_eV_per_atom_of_its_element": {"Hg 5d": 0.0, "Br 4p": 0.071}}, "ground_state": {"method": "r²SCAN+rVV10", "program": "our DFT code", "energy_above_hull_meV_per_atom": 69, "magnetic_order": "none"}, "notes_on_the_results": {"notes": ["Within 1.5 eV of the Fermi level the density of states, per eV and atom and averaged over about 0.1 eV, is highest (0.94) at −1.25 eV. Unaveraged, it is under 0.002, as in a gap or a very light band, from about +1.38 to +1.58 eV.", "The remaining notes are on the crystal's structure and ground state.", "The crystal's relaxation moved far from the starting structure.", "The crystal's structure is within 0.1 Å of space group Cmcm.", "By the formula's charges, there are holes on its Hg or its anions, which r²SCAN+rVV10 may spread too far. So the real crystal may have moments or a gap, as most other salts with such holes do in our calculations."]}, "run_times": {"this_property": ["Our DFT code, r²SCAN+rVV10 single point with density of states (20 atoms, 54 k-points, 432-point k-mesh for the density of states): 3.8 min on 16 vCPUs (Intel Xeon)."]}}